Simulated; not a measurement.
{"property": "core-level binding energies and their shifts (XPS)", "surface": "Ru(0001), with a quarter layer of O in hcp hollows (2×2)", "species": "SiH3(NSi2H6) (trisilylamine), after a reaction on the surface. It is split into H4NSi3 (bonded to the surface's O and Ru) and 5 × H (bonded to the surface's Ru). Within the adsorbate 5 Si–H bonds opened. Within the slab 2 Ru–O bonds opened.", "structure_from": "r²SCAN+rVV10 in our DFT code relaxed it, after a search with a learned potential. That search was for the whole adsorbate and met this product on the way, so other products may lie lower, and the barrier to it wasn't calculated. In that functional it lies at -5.55 eV from the clean slab and the free adsorbate.", "series": ["Core levels of the products of the adsorption of the monoaminosilanes on Ru(0001), with a quarter layer of O in hcp hollows (2×2), changing the amino group", "Core levels of the products of the adsorption of SiH3(NSi2H6) on metals with adsorbed O, changing the metal, with its usual cover of O", "Core levels of the products of the adsorption of SiH3(NSi2H6) on the metals, nitrides and oxides that meet in selective deposition, changing the surface", "Core levels of the products of the adsorption of SiH3(NSi2H6) on Ru(0001), changing how the surface is ended"], "slab": "The slab was cut from the bulk crystal, with 4 atomic layers. The lowest 2 are held at the bulk's places. Here its cell has 64 Ru, 4 O, 3 Si, 9 H and N in all, on 1.01 nm², which makes 0.99 of the added species per nm².", "definition": "A binding energy is the energy that takes one electron out of that atom's core shell, with the other electrons relaxed and the nuclei held, as in the main line of an X-ray photoelectron spectrum (XPS). It counts from the Fermi level. For a shift from a gas, the clean face's work function is added. A shift is this line less the other, so that a positive one is a higher binding energy. Its initial-state part is the change in the depth of the shell's Kohn–Sham level without a hole, and its final-state part is the rest, which is negative where the hole is better screened. Satellites, multiplets and vibrations are left out.", "method": "Plane-wave PAW DFT in VASP 6.6.1, in r²SCAN, RPBE and PBEsol, all on that one structure, with a cutoff of 450 eV, real-space projectors, Gaussian smearing of 0.15 eV, a shifted 3×3 mesh, and the Coulomb kernel cut off across the vacuum. The PAW files are Ru, O, Si_GW, H and N_GW. Each energy is the difference of two self-consistent total energies, with and without the hole (ΔSCF). The hole is spherical and has no spin, and the rest of the core is frozen. The runs have no spin. The electron goes to the Fermi level. Our own classical correction, for a charge and its mirror image with the calculated dipole, takes out the repulsion of the hole's periodic images. Charges are Bader's, from critic2, and count the hole's own. They're only a rough guide to a shift, since a hole makes its atom's basin swell, and the border between two atoms of one element moves easily. So a species' gain of Bader electrons overstates what the hole draws from the slab, most of all where its atom is bonded to the surface. A bond here is a distance within about 0.4 Å of the sum of two covalent radii. For H that is 0.3 Å, so a line's fragment may be named without an H that bridges to the surface.", "scale": "The calculation gives only differences, so each functional is made to match one measured line of each element, which no shift depends on: Si 2p3/2 at 107.1 eV in SiH4 gas (our estimate from the 107.3 eV that Ozaki et al., 2016 give for Si 2p, which we take for the doublet's centre); N 1s at 405.52 eV in NH3 gas (as given by Jana and Herbert, 2023); Ru 3d5/2 at 280 eV from the Fermi level in ruthenium (as given by the X-Ray Data Booklet); O 1s at 539.9 eV in H2O gas (as given by Ozaki et al., 2016).", "known_errors": "Our lab check was on faces of metals, clean and with atoms or small molecules. r²SCAN missed 19 measured shifts of the substrate's own top atoms by 0.07 eV on average, or 20% of their mean size (RPBE by 0.06 eV and PBEsol by 0.06 eV), and by 0.1 at most, and had the right sign in 15 of the 15 of 0.2 eV or more. It missed 34 binding energies by 0.20 eV on average, or 0.05% (RPBE by 0.26 eV and PBEsol by 0.27 eV), and by 0.7 at most. In a change of those from one species or surface to another it missed by 0.29 eV, or 23% of the changes' mean size. That met our own marks. It had no case like this one, with such a species on this sort of substrate, so these values' errors may be larger. On the molecules by which we chose the PAW files, r²SCAN's shifts differed on average from those of all-electron PySCF, whose whole core relaxes, by 0.18 eV for Si (7%; 6 molecules; 0.11 eV in the final-state part alone), 0.04 eV for N (1%; 8 molecules; 0.02 eV in the final-state part alone), 0.34 eV for Ru (5%; 3 molecules; 0.07 eV in the final-state part alone) and 0.03 eV for O (2%; 8 molecules; 0.05 eV in the final-state part alone). In tests on Al, Cu or Ru, a line moved by 0.02 eV on average and 0.07 at most with the holes twice as far apart, at the same coverage (6 holes, in PBEsol); by 0.01 eV on average and 0.02 at most with a finer k-mesh (6 holes, in PBEsol); by 0.04 eV on average and 0.14 at most with a cutoff of 600 eV and exact projectors (6 holes, in r²SCAN). At the top of a tall species the holes' distance moved one by 0.11 eV. No thicker slab of a metal was tested. No shift of a surface species from a free molecule was checked against measurements, and such a one also has the error of the face's vacuum level. The lines are for this coverage, and include the field of the species in the other cells. In three PBEsol tests outside metals, a quarter of the coverage moved a line by 0.14 to 0.37 eV, or 14 to 27% of the species' change to the vacuum level. A line also depends on its structure: bonds 0.02 Å shorter moved one molecule's Hf 4f by 0.22 eV.", "substrate": {"about": "Its own lines are of a hole in a supercell of 96 atoms of the bulk crystal, at the slab's calculated lattice. The scales' crystals have lattices of their own, so even a pure metal's line can differ a little from the one that sets its scale.", "binding_energy_eV": {"Ru 3d5/2": {"r²SCAN": 279.99, "RPBE": 280.0, "PBEsol": 279.99}}, "clean_face's_work_function_eV": {"r²SCAN": 5.21, "RPBE": 5.02, "PBEsol": 5.3}, "work_function_with_the_species_in_r²SCAN_eV": 4.9}, "lines": [{"line": "Si 2p3/2", "atom": "Si1", "which_is": "Si in H4NSi3, bonded to H and N, and to O and 2 Ru of the surface", "atoms_like_it_with_itself": 2, "bond_lengths_ang": {"H": [1.48], "N": [1.93], "surface O": [1.72], "surface Ru": [2.43, 2.5]}, "height_over_the_clean_face's_outermost_heavy_atom_ang": 0.8, "binding_energy_eV": {"r²SCAN": 100.98, "RPBE": 100.94, "PBEsol": 100.94}, "shifts": [{"from": "free SiH3(NSi2H6)'s Si bonded to 3 H and N", "eV": {"r²SCAN": -0.97, "RPBE": -1.12, "PBEsol": -0.86}, "initial-state_part_in_r²SCAN_eV": 1.94, "final-state_part_in_r²SCAN_eV": -2.91}], "in_r²SCAN": {"bader_charge_without_and_with_the_hole_e": [2.29, 1.58], "species'_gain_of_bader_electrons_with_the_hole": 1.37, "correction_for_the_hole's_images_already_included_eV": -0.01}}, {"line": "N 1s", "atom": "N2", "which_is": "N in H4NSi3, bonded to 3 Si, and to 2 Ru of the surface", "atoms_like_it_with_itself": 1, "bond_lengths_ang": {"Si": [1.78, 1.93, 1.94], "surface Ru": [2.22, 2.22]}, "height_over_the_clean_face's_outermost_heavy_atom_ang": 0.7, "binding_energy_eV": {"r²SCAN": 397.3, "RPBE": 397.37, "PBEsol": 397.58}, "shifts": [{"from": "free SiH3(NSi2H6)'s N bonded to 3 Si", "eV": {"r²SCAN": -1.36, "RPBE": -1.41, "PBEsol": -1.12}, "initial-state_part_in_r²SCAN_eV": 2.07, "final-state_part_in_r²SCAN_eV": -3.43}], "in_r²SCAN": {"bader_charge_without_and_with_the_hole_e": [-1.9, -1.59], "species'_gain_of_bader_electrons_with_the_hole": 0.88, "correction_for_the_hole's_images_already_included_eV": 0.0}}, {"line": "Si 2p3/2", "atom": "Si3", "which_is": "Si in H4NSi3, bonded to 2 H and N, and to Ru of the surface", "atoms_like_it_with_itself": 1, "bond_lengths_ang": {"H": [1.49, 1.49], "N": [1.78], "surface Ru": [2.38]}, "height_over_the_clean_face's_outermost_heavy_atom_ang": 1.1, "binding_energy_eV": {"r²SCAN": 99.63, "RPBE": 99.68, "PBEsol": 99.7}, "shifts": [{"from": "free SiH3(NSi2H6)'s Si bonded to 3 H and N", "eV": {"r²SCAN": -2.32, "RPBE": -2.38, "PBEsol": -2.1}, "initial-state_part_in_r²SCAN_eV": 0.58, "final-state_part_in_r²SCAN_eV": -2.9}], "in_r²SCAN": {"bader_charge_without_and_with_the_hole_e": [2.27, 1.46], "species'_gain_of_bader_electrons_with_the_hole": 1.12, "correction_for_the_hole's_images_already_included_eV": -0.01}}, {"line": "Ru 3d5/2", "atom": "Ru4", "which_is": "surface Ru bonded to H and 9 Ru, and to N and Si of the species", "atoms_like_it_with_itself": 2, "bond_lengths_ang": {"H": [1.91], "Ru": "2.63 to 2.83", "species N": [2.22], "species Si": [2.43]}, "height_over_the_clean_face's_outermost_heavy_atom_ang": -1.1, "binding_energy_eV": {"r²SCAN": 279.91, "RPBE": 279.92, "PBEsol": 279.9}, "shifts": [{"from": "the substrate's own line", "eV": {"r²SCAN": -0.08, "RPBE": -0.08, "PBEsol": -0.09}, "initial-state_part_in_r²SCAN_eV": -0.07, "final-state_part_in_r²SCAN_eV": -0.01}], "in_r²SCAN": {"bader_charge_without_and_with_the_hole_e": [0.03, -0.26], "correction_for_the_hole's_images_already_included_eV": 0.0}}, {"line": "O 1s", "atom": "O5", "which_is": "surface O bonded to Ru, and to 2 Si of the species", "atoms_like_it_with_itself": 1, "bond_lengths_ang": {"Ru": [2.23], "species Si": [1.72, 1.72]}, "height_over_the_clean_face's_outermost_heavy_atom_ang": 1.0, "binding_energy_eV": {"r²SCAN": 531.21, "RPBE": 531.18, "PBEsol": 531.33}, "in_r²SCAN": {"bader_charge_without_and_with_the_hole_e": [-1.52, -0.95], "correction_for_the_hole's_images_already_included_eV": -0.01}}, {"line": "Ru 3d5/2", "atom": "Ru6", "which_is": "surface Ru bonded to H, O and 9 Ru", "atoms_like_it_with_itself": 6, "bond_lengths_ang": {"H": [1.96], "O": [2.01], "Ru": "2.56 to 2.84"}, "height_over_the_clean_face's_outermost_heavy_atom_ang": -1.1, "binding_energy_eV": {"r²SCAN": 280.06, "RPBE": 280.04, "PBEsol": 280.04}, "shifts": [{"from": "the substrate's own line", "eV": {"r²SCAN": 0.07, "RPBE": 0.05, "PBEsol": 0.05}, "initial-state_part_in_r²SCAN_eV": 0.14, "final-state_part_in_r²SCAN_eV": -0.07}], "in_r²SCAN": {"bader_charge_without_and_with_the_hole_e": [0.28, -0.04], "correction_for_the_hole's_images_already_included_eV": 0.0}}, {"line": "Ru 3d5/2", "atom": "Ru7", "which_is": "surface Ru bonded to H and 9 Ru, and to Si of the species", "atoms_like_it_with_itself": 3, "bond_lengths_ang": {"H": [1.68], "Ru": "2.63 to 2.76", "species Si": [2.5]}, "height_over_the_clean_face's_outermost_heavy_atom_ang": -1.1, "binding_energy_eV": {"r²SCAN": 279.73, "RPBE": 279.75, "PBEsol": 279.73}, "shifts": [{"from": "the substrate's own line", "eV": {"r²SCAN": -0.26, "RPBE": -0.24, "PBEsol": -0.26}, "initial-state_part_in_r²SCAN_eV": -0.34, "final-state_part_in_r²SCAN_eV": 0.08}], "in_r²SCAN": {"bader_charge_without_and_with_the_hole_e": [-0.04, -0.33], "range_of_the_like_atoms'_initial-state_shifts_from_this_one_eV": [-0.15, 0.0], "correction_for_the_hole's_images_already_included_eV": 0.0}}], "agreement_of_the_functionals": {"shifts_whose_sign_they_agree_on": 4, "shifts_whose_sign_they_disagree_on": 0, "other_shifts_within_0.1_eV_of_zero_in_one_or_more": 2, "their_mean_span": "0.15 eV, or 17% of the shifts' mean size"}, "clean_face's_top_atoms'_binding_energies_in_r²SCAN_eV": ["O bonded to 3 Ru, 0.0 Å deep: 530.12", "Ru bonded to O and 9 Ru, 1.1 Å deep: 280.10", "Ru bonded to 9 Ru, 1.2 Å deep: 279.49", "Ru bonded to 12 Ru, 3.2 Å deep: 280.20"], "structure": {"about": "In Å, with z along the outward normal. The atoms with lines are numbered, and the rest of the species and the slab's nearest atoms follow.", "cell_ang": [[10.788, 0.0, 0.0], [-5.394, 9.343, 0.0], [0.0, 0.0, 20.0]], "atoms": ["Si1 0.00 0.00 0.00", "N2 0.52 1.86 -0.12", "Si3 2.03 2.73 0.23", "Ru4 -0.02 3.07 -1.90", "O5 -1.59 0.64 0.15", "Ru6 -5.42 3.16 -1.94", "Ru7 -0.10 -1.56 -1.95", "Si -1.35 2.34 0.00", "H -1.35 3.00 1.32", "H 1.67 3.92 1.05", "H 2.88 1.83 1.06", "H 0.57 -0.34 1.32", "H -0.34 -1.77 -0.30", "H -3.05 2.92 -0.30", "H -0.05 4.66 -0.86", "H -6.98 3.74 -0.92", "O -5.43 1.48 -0.81", "Ru 1.30 0.79 -1.90", "Ru -1.52 0.68 -2.08", "Ru 2.63 3.08 -2.04", "Ru -2.75 3.04 -1.95", "Ru -4.17 5.38 -1.96", "Ru -4.11 3.87 -4.05", "Ru -6.72 5.41 -1.93", "Ru -6.76 3.89 -4.07", "Ru -1.42 -0.82 -4.10", "Ru -0.05 -3.15 -4.05", "Ru 1.31 -0.80 -4.06", "Ru 1.23 5.40 -1.98", "Ru 1.27 3.88 -4.10", "Ru -0.05 1.53 -4.09", "Ru -1.39 3.87 -4.06", "H 2.65 -0.03 -0.86", "Ru -1.36 5.42 -1.96", "Ru -2.80 -1.54 -2.02", "Ru -5.44 1.53 -4.11"]}, "run_times": ["the ground state of a slab in VASP, in PBEsol and then RPBE and then r²SCAN (81 atoms): 1,258 s on 16 vCPUs (Intel Xeon).", "a core hole of a slab in VASP, in PBEsol and then RPBE and then r²SCAN, 7 runs (81 atoms): 1,686 to 2,604 s each on 16 vCPUs (AMD EPYC, Intel Xeon)."]}